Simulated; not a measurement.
{"material": "amorphous Ta₁O₁.₈₂N₀.₄₅ on 4H-SiC", "family": "amorphous insulators on GaN and silicon carbide", "design": {"channel": "4H-SiC", "host": "Ta", "guest": null, "share": 0.2, "nitrogen": 0.2}, "what": "band alignment of amorphous Ta₁O₁.₈₂N₀.₄₅ on 4H-SiC(0001)", "method": "The line-up is the mean of 10 stacks in r²SCAN, and the insulator's edges are the median of 6 vibrating cells in dielectric-dependent PBE0. All were quenched with the learned potential PET-MAD. The channel's edges are HSE06's, with spin–orbit coupling. The code is our DFT code, but for the channel's lattice and spin–orbit shift and the permittivity, which are VASP's. The interfaces are abrupt, with no interlayer. A stack has a gap if r²SCAN gives it over 0.3 eV at its one k-point. The others are averaged in, and the barriers are unsound if they are the majority. The optical permittivity is from r²SCAN in VASP.", "check_against_measurements": {"summary": "Barriers for holes were compared with 18 photoemission values from three groups, mostly of simple oxides on GaN. A change of insulator within one group's values was 0.63 eV off, against 1.03 eV for predicting no change, but among the metal oxides alone it was hardly better than predicting no change. Barriers for electrons failed the same check (1.6 eV off, no better than no change), and oxynitrides, the interface's own dipole and the other properties are unchecked.", "properties": {"barrier for holes": {"bar": "missed, with an error in a change of 0.63 eV, where 0.5 was allowed and predicting no change gives 1.03", "least_change_taken_as_resolved": "0.65 eV"}}, "failed": {"barrier for electrons": "an error in a change of 1.63 eV, against a bar of 0.50 and 1.60 for predicting no change"}}, "known_limit": "Against 12 measured cases on GaN and SiC, ten of this method's conduction edges were within about 0.8 eV, as often high as low. MgO's was about 3 eV too low, and that of an oxide of Al and Ti 1.5 eV too high. So a change in the barrier for electrons between insulators was no better than predicting none.", "caveats": ["By our own rule, a cell is partly crystallised if its cations' strongest Bragg peak is over half a perfect crystal's. Glassy ones have 0.15 to 0.4 of it, and some lie between.", "The hybrid's gaps of these glasses can miss those of real films by about 2 eV either way. Silica's is 9.9 eV against a measured 8.9 (Afanas'ev and Stesmans, 2000), and MgO's barriers on GaN are 2.3 eV for holes and 0.1 for electrons, against a measured 1.2 and 2.8 (Supardan and colleagues, 2019)."], "percent_of_stacks_with_a_gap": 100.0, "channel_gap_ev": 3.137, "values": {"electron_barrier_ev": -0.05, "hole_barrier_ev": 1.088, "insulator_gap_ev": 4.175, "density_g_cm3": 7.367, "optical_permittivity": 4.704}, "standard_errors_of_sampling": {"electron_barrier_ev": 0.072, "hole_barrier_ev": 0.067, "insulator_gap_ev": 0.057, "density_g_cm3": 0.04, "optical_permittivity": 0.062}, "partly_crystallised_but_counted_with_the_rest": {"stacks": "0 of 10", "cells_of_the_glass": "0 of 6"}, "definitions": "The barrier for holes is the channel's valence edge less the insulator's, and that for electrons is the insulator's conduction edge less the channel's. By our own rule, the glass's valence edge passes over one filled level for every 20 anions, which in oxides usually puts it 0.2 to 0.7 eV under the highest, and with nitrogen can put it further. Its conduction edge passes over up to as many empty levels that are spread over fewer than ten atoms.", "run_times": ["r²SCAN and HSE06 on the channel's crystal in our DFT code (8 atoms): 8 s on 16 vCPUs (Intel Xeon).", "melt, quench and vibrations of the glass with PET-MAD, 6 runs (98 atoms): 875 to 1,927 s each on 4 vCPUs (AMD EPYC, Intel Xeon).", "r²SCAN relaxation of the glass in our DFT code, 6 runs (98 atoms): 231 to 606 s each on 16 vCPUs (AMD EPYC, Intel Xeon).", "levels of the glass in our DFT code, once with HSE06 and twice with dielectric-dependent PBE0, 6 runs (98 atoms): 158 to 317 s each on 16 vCPUs (AMD EPYC).", "melt and quench of the insulator on the channel with PET-MAD, 10 runs (274 atoms): 662 to 1,821 s each on 16 vCPUs (AMD EPYC, Intel Xeon).", "r²SCAN relaxation of the stack in our DFT code, 10 runs (370 atoms): 206 to 547 s each on 16 vCPUs (AMD EPYC, Intel Xeon)."]}